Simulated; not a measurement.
{"formula": "Pd3B", "space_group": "Pnma", "property": "vacancy", "of": {"defect": "B vacancy", "charge": 0}, "method": {"name": "r²SCAN supercell, relaxed in a fixed cell", "program": "dft", "known_error": "In 25 pure metals the vacancy's energy was 0.3 eV from the measured one on average and up to 1.1 eV off; no alloy or metallic compound was checked, and of magnetic compounds only two oxides, whose O vacancies were 0.3 and 0.9 eV too high."}, "notes": ["It is in a supercell of 64 atoms that repeats every 9.7 Å.", "In the compound the chemical potential of B is at most its element's, and wherever it is lower, the vacancy costs less by as much."], "structure": {"cell": {"a": 5.483, "b": 7.629, "c": 4.862}, "sites": [["Pd", "4c", 0.0387, 0.25, 0.1587], ["Pd", "8d", 0.1791, 0.0718, 0.6762], ["B", "4c", 0.3886, 0.25, 0.9349]], "relaxed_in": "r²SCAN", "starting_structure": "a measured one from the Crystallography Open Database"}, "values": {"formation_energy_with_its_atom_put_in_its_element_eV": 0.97, "the_same_with_no_atom_moved_eV": 1.09, "element_as": "α-rhombohedral B (space group R-3m)", "change_of_net_moment_muB": 0.0}, "ground_state": {"method": "r²SCAN", "program": "dft", "energy_above_hull_meV_per_atom": 0, "magnetic_order": "none"}, "notes_on_the_results": {"notes": ["Relaxing moves the nearest atoms: 6 Pd by under 0.01 Å on average.", "A learned potential (PET-OMat) gave DFT its first guess, and found no other low minimum by pushing the atoms around this vacancy."]}, "run_times": {"this_property": ["The learned potential PET-OMat, relaxations of a supercell with a vacancy (63 atoms, 1 defect position): 38 s on 16 vCPUs (AMD EPYC).", "r²SCAN relaxation in a fixed cell, 2 runs (3×3×3 k-mesh, 4 steps): 70 s (64 atoms) and 75 s (63 atoms) on 16 vCPUs (AMD EPYC).", "r²SCAN single point, 5 runs: from 19 s (16 atoms, 768 k-points) to 3.7 min (63 atoms, 192 k-points) on 16 vCPUs (AMD EPYC), summing to 8.5 min.", "r²SCAN single point (16 atoms, 108 k-points): 11 s on 4 vCPUs (AMD EPYC).", "Together these used 3.1 vCPU-hours.", "Its runs, timed or not, include those on the perfect crystal, but not any shared ones behind its element's energy."]}}